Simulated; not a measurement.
{"formula": "Cu5Sn2S7", "space_group": "Cc", "property": "plasma frequency and Fermi velocity", "method": {"name": "r²SCAN", "program": "The DFT code and BoltzTraP2 26.3.1", "known_error": "In our tests on 28 metals, its plasma frequencies missed the measured ones by 13% in the median and were mostly too high, most of all in the magnets Fe and FeSn, at 1.7 and 2.6 times the measured."}, "notes": ["BoltzTraP2 interpolated the bands from 295 irreducible k-points. The sums over the Fermi surface are at 300 K, without spin–orbit coupling. The plasma frequency is Drude's, unscreened. All electrons are taken to have one mean free path λ, which isn't calculated. Correlations that make electrons heavier are left out."], "values": {"plasma_frequency_eV": 1.5, "rms_fermi_velocity_1e5_m_per_s": 2.09, "resistivity_times_mean_free_path_1e-16_ohm_m2": 49.3, "lowest_plasma_frequency_eV": 1.4, "highest_plasma_frequency_eV": 1.58, "resistivity_times_mean_free_path_along_best_axis_1e-16_ohm_m2": 46.9, "resistivity_times_mean_free_path_along_worst_axis_1e-16_ohm_m2": 54.4}, "structure": {"cell": {"a": 16.946, "b": 6.56, "c": 9.842, "beta": 92.33}, "sites": [["Cu", "4a", 0, 0.1616, 0], ["Cu", "4a", 0.0732, 0.3243, 0.3551], ["Cu", "4a", 0.2153, 0.3343, 0.0663], ["Cu", "4a", 0.2872, 0.1664, 0.4236], ["Cu", "4a", 0.3571, 0.3329, 0.7808], ["Sn", "4a", 0.1483, 0.1573, 0.7034], ["Sn", "4a", 0.4241, 0.1663, 0.1317], ["S", "4a", 0.0354, 0.3404, 0.8082], ["S", "4a", 0.1046, 0.1868, 0.151], ["S", "4a", 0.1805, 0.343, 0.5], ["S", "4a", 0.2548, 0.166, 0.8771], ["S", "4a", 0.3147, 0.3433, 0.2304], ["S", "4a", 0.39, 0.1853, 0.5801], ["S", "4a", 0.4651, 0.3415, 0.9295]], "relaxed_in": "r²SCAN", "starting_structure": "a guess, made by putting other elements into another crystal's structure, and relaxing or resizing it with learned potentials"}, "ground_state": {"method": "r²SCAN", "program": "dft", "energy_above_hull_meV_per_atom": 11, "magnetic_order": "none"}, "notes_on_the_results": {"notes": ["The plasma frequency is 1.58 eV along [101], 1.52 along b and 1.40 at 28° from [10−1], with a root mean square of 1.50. On their own k-mesh, these sums have 0.39 states per eV and atom at the Fermi level.", "The resistivity times λ is 46.9 × 10⁻¹⁶ Ω m² along b, 47.4 at 16° from the normal to the bc plane and 54.4 at 16° from c, with a harmonic mean of 49.3.", "The remaining notes are on the crystal's structure and ground state.", "Another structure of this formula, a measured one (COD 7246218) in space group C2, lies 8 meV per atom below the crystal."]}, "run_times": {"this_property": ["r²SCAN single point with band energies, 5 runs (28 atoms, 80 k-points): from 31 s (bands at 50 k-points) to 9.5 min (bands at 320 k-points) on 16 vCPUs, summing to 19 min.", "BoltzTraP2, band interpolation and Boltzmann transport, 3 runs (28 atoms, 8 bands): from 3 s (50 irreducible k-points) to 4 s (295 irreducible k-points) on 4 vCPUs (AMD EPYC), summing to 10 s.", "Together these used 5.1 vCPU-hours."]}}